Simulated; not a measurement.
{"material": "RuAl(110) on HfO₂(101) (tetragonal zirconia structure)", "family": "metal films on oxides and halides", "design": {"metal": "RuAl(110)", "substrate": "t-HfO2(101)"}, "interface": "RuAl(110) on HfO₂(101) (tetragonal zirconia structure)", "metal_structure": "caesium chloride", "model": "A clean film on a clean face, at 0 K. It is strained to a common cell with at least six of its atoms to a layer, and never to a smaller one or a multiple of that, even where the two lattices match, so it usually meets the face at many different sites. The work of adhesion is the work to part them, or twice the metal's surface energy if that is less. The contact angle follows from it by the Young–Dupré equation.", "method": "r²SCAN+rVV10 with PAW at 450 eV, in the DFT code. The learned potential PET-MAD searched for the face's reconstruction and the film's placing, and DFT relaxed the lowest that it found, with the ceramic's lower half held and the film's outer layers rigid. There is no dipole correction. Each material's crystal and surface energy, and an insulator's band edges, were calculated once beforehand, and aren't among this design's timed runs.", "check_against_measurements": {"summary": "The work of adhesion was compared with published wetting, mostly read at second hand (Harding 1970, Ogino 1973, Li 1992, Gladkikh 2015, and others). Nearly all is of liquid drops, whose works were divided by 0.78, the median ratio of the liquids' measured tensions to the calculated surface energies. On 46 pairs, changes were 0.73 J/m² off, against 0.84 for predicting none, but changes of substrate alone were no better than predicting none, and Fe, Co and Ni on silica came out about 1 J/m² too low. So the least change is supported only for a change of metal. A single contact angle, fitted to all pairs, does better, at 0.60. Pairs that reacted in the laboratory were left out, though some are allowed here, such as Ti on MgO. The angle was not scored, and the height and the barrier are unchecked. Three pairs that were found later, on Y₂O₃ and BaTiO₃, were missed by 0.4 to 0.6 J/m², and leave those figures nearly as they are. Only 16 of the listed crystals were compared, so the rest are unchecked, as are films of Sb, Bi and compounds.", "properties": {"work of adhesion": {"bar": "missed, with an error in a change of 0.73 J/m² where at most 0.45 was allowed, and 73% of signs right where 80% were needed", "least_change_taken_as_resolved": "0.8 J/m²"}}, "failed": {"a work of adhesion's change between two substrates": "an error in a change of 0.68 J/m², against a bar of 0.45 and 0.60 for predicting no change"}}, "warnings": ["The film is perfectly ordered, and none of its elements is let gather at a face. Its contact angle is only formal."], "work_of_adhesion_J_per_m2": 1.46, "work_to_part_J_per_m2": 1.46, "work_to_part_before_sides_relax_J_per_m2": 2.24, "work_to_part_by_PET_MAD_J_per_m2": 1.18, "given_back_as_sides_relax_J_per_m2": {"film": 0.21, "ceramic": 0.58}, "contact_angle_degrees": 117, "metal_surface_energy_J_per_m2": 2.7, "ceramic_surface_energy_mean_of_both_faces_J_per_m2": 1.57, "first_layer_above_highest_ceramic_atom_angstrom": 1.53, "first_layer_to_nearest_ceramic_atom": {"Al–O": {"least_angstrom": 1.88, "mean_angstrom": 2.25, "film_atoms": 7, "film_atoms_near_the_least": 5, "near_means_within_angstrom": 0.35}, "Al–Hf": {"least_angstrom": 2.94, "mean_angstrom": 3.09, "film_atoms": 7, "film_atoms_near_the_least": 7, "near_means_within_angstrom": 0.35}, "Ru–O": {"least_angstrom": 2.14, "mean_angstrom": 2.35, "film_atoms": 7, "film_atoms_near_the_least": 6, "near_means_within_angstrom": 0.35}, "Ru–Hf": {"least_angstrom": 2.66, "mean_angstrom": 2.94, "film_atoms": 7, "film_atoms_near_the_least": 5, "near_means_within_angstrom": 0.35}}, "in_the_top_angstrom_of_a_cell_of_the_bare_face": "2 O and 2 Hf", "area_angstrom2": 89.7, "film_principal_strains": [0.0654, -0.0402], "angle_as_laid_between_film_shortest_in_plane_bond_and_face_shortest_repeat_degrees": 10.0, "k_mesh": [3, 3, 1], "electron_barrier_with_HSE06_edges_eV": 2.37, "ceramic_HSE06_gap_on_its_mesh_eV": 6.36, "barrier_range_over_the_middle_atoms_eV": 0.81, "barrier_definition": "The bulk's HSE06 conduction edge, lined up on the electrostatic potential at the slab's middle atoms, less the slab's r²SCAN+rVV10 Fermi level. The range is the span of those atoms' line-ups. That span is between single sites of a thin, relaxed slab, and isn't the mean's error. In 173 test designs the innermost atoms alone moved the mean by at most about 0.25 eV.", "bulk_HSE06_and_r2SCAN_edges_seconds_on_16_CPUs": 11, "crystals": ["RuAl is indexed in Pm-3m, with a = 2.977 Å, as DFT relaxed it. It started from the Crystallography Open Database's entry 1527371, which PET-MAD relaxed first."], "structure_relaxed_by_PET_MAD": {"cell_angstrom": [[-6.285, 7.137, 0.0], [-6.285, -7.137, 0.0], [0.0, 0.0, 26.808]], "elements": ["O", "O", "O", "O", "O", "O", "O", "O", "Hf", "Hf", "Hf", "Hf", "Hf", "Hf", "Hf", "Hf", "O", "O", "O", "O", "O", "O", "O", "O", "O", "O", "O", "O", "O", "O", "O", "O", "Hf", "Hf", "Hf", "Hf", "Hf", "Hf", "Hf", "Hf", "O", "O", "O", "O", "O", "O", "O", "O", "O", "O", "O", "O", "O", "O", "O", "O", "Hf", "Hf", "Hf", "Hf", "Hf", "Hf", "Hf", "Hf", "O", "O", "O", "O", "O", "O", "O", "O", "Al", "Al", "Al", "Al", "Al", "Al", "Al", "Ru", "Ru", "Ru", "Ru", "Ru", "Ru", "Ru", "Al", "Al", "Al", "Al", "Al", "Al", "Al", "Ru", "Ru", "Ru", "Ru", "Ru", "Ru", "Ru", "Al", "Al", "Al", "Al", "Al", "Al", "Al", "Ru", "Ru", "Ru", "Ru", "Ru", "Ru", "Ru", "Al", "Al", "Al", "Al", "Al", "Al", "Al", "Ru", "Ru", "Ru", "Ru", "Ru", "Ru", "Ru"], "positions_angstrom": [[-7.322, -1.971, 5.5], [-7.322, -5.54, 5.5], [-7.322, 1.598, 5.5], [-7.322, 5.166, 5.5], [-4.501, 3.524, 5.749], [-4.501, -0.045, 5.749], [-10.786, -0.045, 5.749], [-4.501, -3.613, 5.749], [-8.534, -3.506, 6.448], [-2.248, 0.063, 6.448], [-8.534, 0.063, 6.448], [-8.534, 3.631, 6.448], [-5.469, 5.288, 6.359], [-5.469, 1.719, 6.359], [-5.469, -5.418, 6.359], [-5.469, -1.849, 6.359], [-9.366, -1.778, 7.045], [-3.081, 1.79, 7.045], [-9.366, 1.79, 7.045], [-3.081, -1.778, 7.045], [-6.664, -3.693, 7.266], [-0.379, -0.125, 7.266], [-6.664, -0.125, 7.266], [-6.664, 3.444, 7.266], [-5.237, 5.236, 8.417], [-5.237, 1.667, 8.417], [-5.237, -5.47, 8.417], [-5.237, -1.901, 8.417], [-8.788, -3.569, 8.719], [-2.503, 0.0, 8.719], [-8.788, 0.0, 8.719], [-8.788, 3.569, 8.719], [-6.492, -3.569, 9.303], [-0.207, -0.0, 9.303], [-6.492, 0.0, 9.303], [-6.492, 3.569, 9.303], [-9.635, -1.784, 9.303], [-3.35, 1.784, 9.303], [-9.635, 1.784, 9.303], [-3.35, -1.784, 9.303], [-7.338, -1.797, 9.997], [-7.348, -5.397, 9.927], [-7.356, 1.79, 9.954], [-7.341, 5.338, 9.981], [-4.678, 3.314, 10.252], [-4.548, -0.038, 10.151], [-10.917, -0.058, 10.256], [-4.655, -3.621, 10.163], [-9.52, -2.032, 11.331], [-3.126, 1.763, 11.623], [-9.46, 1.939, 11.372], [-3.232, -1.903, 11.398], [-6.744, -3.658, 11.749], [-0.513, -0.127, 11.948], [-6.627, 0.045, 11.552], [-6.699, 3.593, 11.863], [-4.378, 3.514, 12.31], [-4.522, -0.0, 12.18], [-10.735, -0.077, 12.313], [-4.515, -3.595, 12.182], [-7.555, -1.754, 12.208], [-7.491, -5.408, 12.525], [-7.604, 1.711, 12.21], [-7.744, 5.255, 12.408], [-5.03, 5.292, 13.221], [-5.383, 1.716, 13.005], [-5.268, -5.429, 12.839], [-5.428, -1.755, 12.762], [-8.759, -3.222, 13.439], [-2.876, -0.326, 13.401], [-8.753, -0.079, 12.765], [-9.023, 3.547, 13.328], [-10.65, -1.408, 15.037], [-13.289, -0.436, 15.162], [-15.143, -4.554, 14.98], [-15.938, 0.472, 15.059], [-11.595, 3.562, 15.267], [-18.663, 1.461, 14.899], [-14.256, 4.653, 15.056], [-8.38, 0.129, 14.816], [-11.174, 1.132, 14.934], [-12.751, -2.923, 14.945], [-13.831, 2.042, 15.127], [-15.533, -2.028, 14.992], [-16.43, 2.993, 15.075], [-18.304, -1.211, 14.849], [-9.701, 0.55, 17.021], [-12.4, 1.552, 17.141], [-14.192, -2.526, 17.057], [-15.159, 2.557, 17.182], [-16.935, -1.514, 17.057], [-11.538, -3.557, 17.094], [-19.623, -0.466, 17.015], [-15.571, 5.132, 17.075], [-11.938, -0.971, 17.136], [-13.75, -5.058, 17.04], [-14.69, -0.003, 17.135], [-16.421, -4.052, 17.131], [-17.402, 1.01, 17.044], [-12.911, 4.123, 17.181], [-10.63, -1.507, 19.202], [-13.323, -0.488, 19.202], [-15.119, -4.566, 19.202], [-16.017, 0.532, 19.202], [-11.528, 3.591, 19.202], [-18.711, 1.552, 19.202], [-14.221, 4.61, 19.202], [-8.385, 0.022, 19.202], [-11.079, 1.042, 19.202], [-12.874, -3.036, 19.202], [-13.772, 2.062, 19.202], [-15.568, -2.017, 19.202], [-16.466, 3.081, 19.202], [-18.262, -0.997, 19.202], [-9.732, 0.532, 21.308], [-12.426, 1.552, 21.308], [-14.221, -2.527, 21.308], [-15.119, 2.571, 21.308], [-16.915, -1.507, 21.308], [-11.528, -3.546, 21.308], [-19.609, -0.488, 21.308], [-15.568, 5.12, 21.308], [-11.976, -0.997, 21.308], [-13.772, -5.076, 21.308], [-14.67, 0.022, 21.308], [-16.466, -4.056, 21.308], [-17.364, 1.042, 21.308], [-12.874, 4.101, 21.308]]}, "structure_relaxed_by_DFT": {"cell_angstrom": [[-6.285, 7.137, 0.0], [-6.285, -7.137, 0.0], [0.0, 0.0, 26.808]], "elements": ["O", "O", "O", "O", "O", "O", "O", "O", "Hf", "Hf", "Hf", "Hf", "Hf", "Hf", "Hf", "Hf", "O", "O", "O", "O", "O", "O", "O", "O", "O", "O", "O", "O", "O", "O", "O", "O", "Hf", "Hf", "Hf", "Hf", "Hf", "Hf", "Hf", "Hf", "O", "O", "O", "O", "O", "O", "O", "O", "O", "O", "O", "O", "O", "O", "O", "O", "Hf", "Hf", "Hf", "Hf", "Hf", "Hf", "Hf", "Hf", "O", "O", "O", "O", "O", "O", "O", "O", "Al", "Al", "Al", "Al", "Al", "Al", "Al", "Ru", "Ru", "Ru", "Ru", "Ru", "Ru", "Ru", "Al", "Al", "Al", "Al", "Al", "Al", "Al", "Ru", "Ru", "Ru", "Ru", "Ru", "Ru", "Ru", "Al", "Al", "Al", "Al", "Al", "Al", "Al", "Ru", "Ru", "Ru", "Ru", "Ru", "Ru", "Ru", "Al", "Al", "Al", "Al", "Al", "Al", "Al", "Ru", "Ru", "Ru", "Ru", "Ru", "Ru", "Ru"], "positions_angstrom": [[-7.322, -1.971, 5.5], [-7.322, -5.54, 5.5], [-7.322, 1.598, 5.5], [-7.322, 5.166, 5.5], [-4.501, 3.524, 5.749], [-4.501, -0.045, 5.749], [-10.786, -0.045, 5.749], [-4.501, -3.613, 5.749], [-8.534, -3.506, 6.448], [-2.248, 0.063, 6.448], [-8.534, 0.063, 6.448], [-8.534, 3.631, 6.448], [-5.469, 5.288, 6.359], [-5.469, 1.719, 6.359], [-5.469, -5.418, 6.359], [-5.469, -1.849, 6.359], [-9.366, -1.778, 7.045], [-3.081, 1.79, 7.045], [-9.366, 1.79, 7.045], [-3.081, -1.778, 7.045], [-6.664, -3.693, 7.266], [-0.379, -0.125, 7.266], [-6.664, -0.125, 7.266], [-6.664, 3.444, 7.266], [-5.237, 5.236, 8.417], [-5.237, 1.667, 8.417], [-5.237, -5.47, 8.417], [-5.237, -1.901, 8.417], [-8.788, -3.569, 8.719], [-2.503, 0.0, 8.719], [-8.788, 0.0, 8.719], [-8.788, 3.569, 8.719], [-6.492, -3.569, 9.303], [-0.207, 0.0, 9.303], [-6.492, 0.0, 9.303], [-6.492, 3.569, 9.303], [-9.635, -1.784, 9.303], [-3.35, 1.784, 9.303], [-9.635, 1.784, 9.303], [-3.35, -1.784, 9.303], [-7.36, -1.806, 9.937], [-7.362, -5.394, 9.864], [-7.368, 1.769, 9.872], [-7.374, 5.353, 9.81], [-4.665, 3.333, 10.24], [-4.55, -0.035, 10.151], [-10.901, -0.046, 10.237], [-4.659, -3.608, 10.132], [-9.529, -2.008, 11.323], [-3.09, 1.784, 11.604], [-9.433, 1.991, 11.337], [-3.191, -1.927, 11.382], [-6.783, -3.672, 11.7], [-0.526, -0.173, 11.852], [-6.667, 0.015, 11.492], [-6.819, 3.615, 11.686], [-4.315, 3.504, 12.332], [-4.535, 0.013, 12.188], [-10.733, -0.13, 12.293], [-4.517, -3.605, 12.144], [-7.557, -1.763, 12.19], [-7.46, -5.464, 12.492], [-7.585, 1.701, 12.166], [-7.747, 5.222, 12.454], [-5.077, 5.259, 13.203], [-5.46, 1.757, 12.787], [-5.268, -5.452, 12.72], [-5.424, -1.771, 12.655], [-8.786, -3.102, 13.46], [-2.858, -0.284, 13.377], [-8.761, -0.066, 12.723], [-9.094, 3.571, 13.351], [-10.636, -1.364, 15.032], [-13.307, -0.439, 15.164], [-15.115, -4.513, 14.957], [-15.986, 0.488, 15.026], [-11.586, 3.615, 15.231], [-18.613, 1.507, 14.803], [-14.234, 4.766, 15.037], [-8.385, 0.188, 14.814], [-11.254, 1.146, 14.882], [-12.697, -2.953, 14.923], [-13.854, 2.086, 15.118], [-15.506, -1.984, 14.966], [-16.343, 3.048, 15.102], [-18.292, -1.149, 14.782], [-9.715, 0.6, 16.998], [-12.398, 1.581, 17.124], [-14.183, -2.505, 17.04], [-15.146, 2.581, 17.202], [-16.939, -1.463, 17.03], [-11.522, -3.5, 17.094], [-19.6, -0.429, 16.99], [-15.566, 5.178, 17.068], [-11.939, -0.934, 17.114], [-13.733, -5.036, 16.998], [-14.703, 0.026, 17.102], [-16.412, -4.001, 17.088], [-17.384, 1.088, 17.021], [-12.92, 4.152, 17.134], [-10.624, -1.468, 19.167], [-13.318, -0.448, 19.167], [-15.113, -4.527, 19.167], [-16.011, 0.571, 19.167], [-11.522, 3.63, 19.167], [-18.705, 1.591, 19.167], [-14.216, 4.65, 19.167], [-8.379, 0.061, 19.167], [-11.073, 1.081, 19.167], [-12.869, -2.998, 19.167], [-13.766, 2.1, 19.167], [-15.562, -1.978, 19.167], [-16.46, 3.12, 19.167], [-18.256, -0.958, 19.167], [-9.726, 0.571, 21.272], [-12.42, 1.591, 21.272], [-14.216, -2.488, 21.272], [-15.113, 2.61, 21.272], [-16.909, -1.468, 21.272], [-11.522, -3.507, 21.272], [-19.603, -0.448, 21.272], [-15.562, 5.159, 21.272], [-11.971, -0.958, 21.272], [-13.766, -5.037, 21.272], [-14.664, 0.061, 21.272], [-16.46, -4.017, 21.272], [-17.358, 1.081, 21.272], [-12.869, 4.14, 21.272]]}, "notes_on_the_results": {"warnings": ["The ceramic's top, from which the height is taken, is at its highest O, and 0.36 Å above the bare face's. Of the atoms in its outer 1 Å, 4 of 8 O have risen by 0.26 to 0.36 Å, 2 of 8 Hf have risen by 0.30 to 0.34 Å, 3 of 8 O have sunk by 0.14 to 0.37 Å and 1 of 8 Hf has sunk by 0.10 Å. The rest have kept their heights within 0.1 Å."]}, "run_times": ["search of a film's placings with PET-MAD (128 atoms): 97 s on 16 vCPUs (Intel Xeon).", "r²SCAN+rVV10 relaxation of a slab, 5 runs (56 to 128 atoms): 42 to 597 s each on 16 vCPUs (AMD EPYC, Intel Xeon).", "r²SCAN+rVV10 levels of a slab (128 atoms): 196 s on 16 vCPUs (Intel Xeon)."]}